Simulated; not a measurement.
{"formula": "TiMnFe", "space_group": "Imma", "property": "magnetic moments under pressure", "method": {"name": "r²SCAN, from cells of slightly less and more volume with the shape and atoms relaxed, at 0 K", "program": "dft", "known_error": "In our tests of r²SCAN on three strongly magnetic metals, the net moment's fall with pressure was within 12% of the measured one in two of them, but three times too small in YFe₂, and in 29 crystals whose d ln m/d ln V was 1 or more, another meta-GGA found no magnetic order in half, and typically differed by a factor of two in the rest."}, "notes": ["r²SCAN can give V, Cr or Mn moments that are too large, or that the real metal lacks, and may then make it far too soft. In one test, on ten metals in which a third or more of the atoms were of those elements and had at least 1 μB, three bulk moduli were 24 to 43% below the measured ones, and the rest within 18%.", "The remaining notes are on the crystal's structure and ground state.", "r²SCAN puts the magnetic metals Cr, Fe and Co too low in energy beside many of their compounds, so one that has been made can seem unstable, most of all where that element is among its competing phases.", "r²SCAN can give a metal moments that are too large, or that the real one lacks, and can choose the wrong order."], "structure": {"cell": {"a": 4.967, "b": 4.763, "c": 6.823}, "sites": [["Ti", "4e", 0, 0.25, 0.6257], ["Mn", "4c", 0.25, 0.25, 0.25], ["Fe", "4a", 0, 0, 0]], "relaxed_in": "r²SCAN", "starting_structure": "a calculated one from the Alexandria database"}, "values": {"log_moment_slope_with_log_volume": 1.78, "hydrostatic_bulk_modulus_GPa": 121}, "ground_state": {"method": "r²SCAN", "program": "dft", "energy_above_hull_meV_per_atom": 23, "magnetic_order": "ferrimagnetic"}, "notes_on_the_results": {"notes": ["With 2% less and more volume (steps of 0.02 in ln V), and the shape and atoms relaxed, in the same magnetic order, the pressure changes by +2.56 and −2.28 GPa, which is a bulk modulus of 121 GPa. Each 1% of volume changes a by 0.45%, b by 0.28% and c by 0.27%.", "The integral of the spin density's size, which is 2.17 μB per atom, changes by −3.57% when squeezed and by +3.55% when stretched, so d ln m/d ln V is 1.78. The net moment changes by −0.057 and +0.058 μB per formula unit."]}, "run_times": {"this_property": ["r²SCAN relaxation in a fixed cell, 8 runs (6 atoms, 1,152 k-points, spin-polarised): from 11 s (1 step) to 27 s (3 steps) on 16 vCPUs, summing to 2.3 min."]}}